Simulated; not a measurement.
{"formula": "NaNbO3", "space_group": "Pm-3m", "property": "orbital make-up of the electronic states", "method": {"name": "r²SCAN, with Löwdin's projections of the states", "program": "our DFT code", "known_error": "In our tests on 61 crystals, our DFT code and VASP agreed within 0.05 eV on a centre and 1 point on a share nine times in ten, but another choice of orbitals often changes a share by 10 to 60% of itself, and typically moves a centre by 0.1 eV, or by 0.3 for an early metal's d and 0.7 for a metal's p."}, "notes": ["Our DFT code projects the states on free atoms' orbitals, made orthogonal by Löwdin's method, and our own script averages over energy, so counts and shares are approximate.", "A shell's centre is the mean energy of the middle 80% of its filled states, over all its element's atoms, and its marks are the means around their 10% and 90% points. Its count includes its share of the bonds, so a formally empty shell has one too.", "What a shell has below the lowest energy that is counted, as in the 2s bands of N, O and F, is left out, so its count can be short.", "Energies are from the valence-band top, and states are counted down to −12 eV. A shell may have gaps between its marks, so its centre is a mean and needn't be a level. Weight in a distant band can pull a mark far out, and the centre too.", "The shares of the highest filled and the lowest empty state are means over any states that are degenerate with them. Those within 0.3 eV can differ, since a flatter band nearby can outweigh that state.", "The rest of the states lies in shells that aren't named, such as most elements' outer s, or in no orbital, as between the atoms. Most metals' empty p shells aren't projected on, so their neighbours' counts and shares take in part of that weight.", "The remaining notes are on the crystal's structure and ground state.", "A measured crystal that otherwise matches it is reported with a distortion to a lower symmetry, which the calculated one lacks.", "A real form can lie above another if it is made at high pressure or temperature. DFT can also misrank two forms, as r²SCAN puts rutile above anatase, and hcp Co above bcc.", "The gap in r²SCAN is typically 20 to 30% too narrow, by our tests."], "values": {"filled_shells": {"Nb 4d": {"electrons_per_atom": 2.5, "centre_eV": -3.88, "lower_mark_eV": -5.3, "upper_mark_eV": -2.3}, "O 2p": {"electrons_per_atom": 4.9, "centre_eV": -2.37, "lower_mark_eV": -4.7, "upper_mark_eV": -0.6}}, "shares_within_0.3_eV_of_the_valence_band_top_percent": {"O 2p": 99, "the rest": 1}, "shares_within_0.3_eV_of_the_conduction_band_bottom_percent": {"Nb 4d": 96, "O 2p": 4, "the rest": 1}, "shares_of_the_highest_filled_state_percent": {"O 2p": 100}, "shares_of_the_lowest_empty_state_percent": {"Nb 4d": 100}}, "structure": {"cell": {"a": 3.948}, "sites": [["Na", "1a", 0, 0, 0], ["Nb", "1b", 0.5, 0.5, 0.5], ["O", "3c", 0, 0.5, 0.5]], "relaxed_in": "r²SCAN", "starting_structure": "a calculated one from the Materials Project"}, "ground_state": {"method": "r²SCAN", "program": "our DFT code", "energy_above_hull_meV_per_atom": 33, "magnetic_order": "none"}, "notes_on_the_results": {"notes": ["The remaining notes are on the crystal's structure and ground state.", "The crystal lies 33 meV per atom above another structure of this formula, a measured one (COD 9013407) in space group R3c."]}, "run_times": {"this_property": ["Our DFT code, r²SCAN single point with density of states (5 atoms, 7×7×7 k-mesh, 14×14×14 k-mesh for the density of states): 5 s on 4 vCPUs (Intel Xeon)."]}}